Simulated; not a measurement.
{"formula": "Co2TeO6", "space_group": "P4_2/mnm", "property": "phonon spectrum", "method": {"name": "harmonic phonons by finite displacements in r²SCAN+U", "program": "The DFT code for the forces and phonopy 4.13 for the interpolation, with our own scripts for the force constants and sums", "known_error": "In our tests of r²SCAN on insulators without moments, the highest optical frequency at Γ, without any longitudinal shift, was typically 1.3% from the measured one (91 crystals) and the entropy at 298 K 1.2% (62), with nine in ten within about 6 and 4%, but one soft polar mode was 30% too low."}, "notes": ["The force constants are from frozen waves at 6 distinct wavevectors, on a superlattice that is at least 8 Å across.", "The LO–TO splitting is from Born charges and ε∞ found by perturbation theory with r²SCAN+U.", "On a superlattice under 10 Å across the displacements may be off by 5% or more, since it has few of the long waves on which they rest.", "The sums over the modes are given whether or not the crystal survives to each temperature, and leave out anharmonicity and thermal expansion.", "An instability between the calculated wavevectors could be missed, as could a weak one to a uniform strain.", "The Debye temperature is that of a Debye spectrum with the same mean frequency, and can lie far from the usual one, which rests on the sound waves.", "The dispersion's lines are in the reciprocal axes of the conventional cell, and run from Γ up to the wave that doubles the primitive cell. A point with * is interpolated, which is least sure for the lowest branches, and can make a real mode imaginary. At ζ = 0 the longitudinal modes have their shift for that direction. On a superlattice under 10 Å across, a low mode with * can be off by half or more, as one was in our test of HfVGe.", "The values leave out spin–orbit coupling.", "The remaining notes are on the crystal's structure and ground state.", "In a compound of low-spin Fe, Co or Ni without moments, the gap in r²SCAN+U can be too wide as well as too narrow."], "values": {"has_imaginary_modes": false, "highest_frequency_cm-1": 814, "optical_frequencies_at_gamma_cm-1": [99, 153, 153, 223, 223, 235, 242, 242, 245, 251, 297, 297, 301, 301, 312, 332, 332, 346, 346, 349, 351, 362, 373, 378, 378, 395, 403, 564, 564, 599, 599, 605, 605, 605, 623, 626, 644, 644, 652, 662, 662, 693, 705, 721, 721, 739, 746, 790, 797, 799, 811], "frequencies_at_zone_boundary_cm-1": {"Z": [90, 90, 92, 92, 159, 159, 167, 167, 235, 235, 264, 264, 278, 278, 304, 304, 307, 307, 315, 315, 316, 316, 361, 361, 376, 376, 388, 388, 410, 410, 572, 572, 593, 593, 604, 604, 614, 614, 639, 639, 660, 660, 666, 666, 720, 720, 726, 726, 742, 742, 795, 795, 805, 805], "M": [144, 144, 173, 173, 173, 173, 217, 217, 233, 233, 256, 256, 270, 270, 274, 274, 284, 284, 293, 293, 345, 345, 367, 367, 370, 370, 390, 390, 405, 405, 571, 571, 609, 609, 613, 613, 614, 614, 631, 631, 644, 644, 645, 645, 668, 668, 717, 717, 780, 780, 801, 801, 803, 803], "A": [153, 153, 167, 167, 193, 193, 211, 211, 255, 255, 255, 255, 278, 278, 281, 281, 283, 283, 286, 286, 292, 292, 332, 332, 393, 393, 403, 403, 422, 422, 576, 576, 609, 609, 611, 611, 612, 612, 628, 628, 642, 642, 645, 645, 670, 670, 716, 716, 782, 782, 797, 797, 804, 804], "R": [159, 159, 178, 178, 182, 182, 227, 227, 240, 240, 243, 243, 272, 272, 276, 276, 296, 296, 315, 315, 322, 322, 323, 323, 365, 365, 382, 382, 432, 432, 593, 593, 598, 598, 603, 603, 611, 611, 633, 633, 648, 648, 682, 682, 717, 717, 737, 737, 768, 768, 789, 789, 796, 796], "X": [164, 164, 170, 170, 201, 201, 205, 205, 224, 224, 252, 252, 256, 256, 271, 271, 307, 307, 318, 318, 336, 336, 339, 339, 373, 373, 395, 395, 403, 403, 584, 584, 600, 600, 604, 604, 611, 611, 634, 634, 650, 650, 681, 681, 726, 726, 733, 733, 761, 761, 781, 781, 811, 811]}, "dispersion_cm-1": {"(ζ, 0, 0)": {"ζ = 0": [0, 0, 0, 99, 153, 153, 223, 223, 235, 242, 245, 248, 251, 297, 297, 301, 312, 316, 332, 333, 346, 346, 349, 351, 362, 373, 378, 395, 403, 413, 564, 564, 599, 599, 605, 605, 612, 623, 626, 644, 651, 652, 662, 662, 693, 705, 721, 739, 746, 790, 797, 799, 811, 811], "ζ = 1/4*": [90, 109, 119, 152, 168, 175, 202, 225, 230, 230, 241, 248, 261, 282, 290, 303, 311, 313, 322, 328, 329, 341, 346, 350, 365, 370, 382, 399, 400, 412, 572, 578, 594, 599, 602, 606, 609, 621, 627, 647, 648, 658, 663, 686, 691, 721, 722, 738, 747, 783, 788, 794, 811, 811], "ζ = 1/2": [164, 164, 170, 170, 201, 201, 205, 205, 224, 224, 252, 252, 256, 256, 271, 271, 307, 307, 318, 318, 336, 336, 339, 339, 373, 373, 395, 395, 403, 403, 584, 584, 600, 600, 604, 604, 611, 611, 634, 634, 650, 650, 681, 681, 726, 726, 733, 733, 761, 761, 781, 781, 811, 811]}, "(ζ, ζ, 0)": {"ζ = 0": [0, 0, 0, 99, 153, 153, 223, 223, 235, 242, 245, 248, 251, 297, 297, 301, 312, 316, 332, 333, 346, 346, 349, 351, 362, 373, 378, 395, 403, 413, 564, 564, 599, 599, 605, 605, 612, 623, 626, 644, 651, 652, 662, 662, 693, 705, 721, 739, 746, 790, 797, 799, 811, 811], "ζ = 1/4*": [89, 120, 165, 176, 177, 197, 203, 221, 225, 231, 233, 251, 267, 282, 282, 290, 293, 310, 312, 317, 326, 342, 343, 369, 370, 375, 380, 388, 406, 407, 569, 588, 594, 600, 604, 610, 612, 621, 627, 644, 645, 648, 661, 671, 688, 719, 724, 734, 754, 774, 779, 807, 809, 813], "ζ = 1/2": [144, 144, 173, 173, 173, 173, 217, 217, 233, 233, 256, 256, 270, 270, 274, 274, 284, 284, 293, 293, 345, 345, 367, 367, 370, 370, 390, 390, 405, 405, 571, 571, 609, 609, 613, 613, 614, 614, 631, 631, 644, 644, 645, 645, 668, 668, 717, 717, 780, 780, 801, 801, 803, 803]}, "(0, 0, ζ)": {"ζ = 0": [0, 0, 0, 99, 153, 153, 223, 223, 235, 242, 242, 245, 251, 297, 297, 301, 301, 312, 332, 332, 346, 346, 349, 351, 371, 373, 378, 378, 395, 403, 564, 564, 599, 599, 605, 605, 605, 623, 644, 644, 644, 662, 662, 693, 705, 721, 721, 735, 739, 746, 790, 797, 801, 811], "ζ = 1/4*": [46, 46, 86, 118, 132, 132, 205, 227, 232, 232, 248, 248, 285, 285, 292, 292, 302, 302, 322, 322, 339, 344, 355, 355, 377, 377, 379, 382, 393, 414, 568, 568, 597, 597, 604, 604, 607, 621, 641, 641, 648, 664, 664, 678, 716, 720, 720, 733, 740, 745, 792, 796, 802, 809], "ζ = 1/2": [90, 90, 92, 92, 159, 159, 167, 167, 235, 235, 264, 264, 278, 278, 304, 304, 307, 307, 315, 315, 316, 316, 361, 361, 376, 376, 388, 388, 410, 410, 572, 572, 593, 593, 604, 604, 614, 614, 639, 639, 660, 660, 666, 666, 720, 720, 726, 726, 742, 742, 795, 795, 805, 805]}}, "density_of_states": {"bin_width_cm-1": 50, "percent_of_modes": [0, 1, 3, 7, 9, 11, 12, 8, 4, 0, 0, 6, 15, 7, 6, 7, 4]}, "mean_frequency_cm-1": 456, "mean_frequency_by_element_cm-1": {"Co": 346, "Te": 261, "O": 526}, "debye_temperature_of_the_mean_frequency_K": 875, "widest_gap_cm-1": 131, "branch_groups": [{"branches": 30, "range_cm-1": [0, 433], "kinetic_energy_percent": {"O": 46, "Co": 35, "Te": 18}}, {"branches": 24, "range_cm-1": [564, 814], "kinetic_energy_percent": {"O": 92}}], "zero_point_energy_meV_per_atom": 84.9, "vibrational_free_energy_meV_per_atom": {"50 K": 85, "100 K": 84, "200 K": 79, "298 K": 68, "600 K": 3, "1000 K": -137}, "vibrational_entropy_J_per_K_mol_atoms": {"50 K": 0.3, "100 K": 2.1, "200 K": 7.8, "298 K": 13.5, "600 K": 27.4, "1000 K": 39.2}, "isochoric_heat_capacity_J_per_K_mol_atoms": {"50 K": 1.0, "100 K": 4.8, "200 K": 12.1, "298 K": 16.7, "600 K": 22.2, "1000 K": 23.9}, "isochoric_specific_heat_at_298_K_J_per_g_K": 0.441, "mean_on_site_force_constant_N_per_m": {"Co": 482, "Te": 687, "O": 302}, "rms_displacement_along_one_axis_at_298_K_Å": {"Co": 0.046, "Te": 0.043, "O": 0.067}, "rms_displacement_along_one_axis_at_0_K_Å": {"Co": 0.031, "Te": 0.026, "O": 0.051}, "rms_displacement_by_axis_at_298_K_Å": {"Co": {"c": 0.043, "perpendicular to c": 0.048}, "Te": {"c": 0.04, "perpendicular to c": 0.044}, "O": {"c": 0.055, "perpendicular to c": 0.072}}}, "structure": {"cell": {"a": 4.426, "c": 8.807}, "sites": [["Co", "4e", 0, 0, 0.3339], ["Te", "2a", 0, 0, 0], ["O", "4f", 0.3089, 0.3089, 0], ["O", "8j", 0.3042, 0.3042, 0.3318]], "relaxed_in": "r²SCAN+U (U = 2.3 eV on Co)", "starting_structure": "a guess, made by putting other elements into another crystal's structure, and relaxing or resizing it with learned potentials"}, "ground_state": {"method": "r²SCAN+U", "program": "dft", "energy_above_hull_meV_per_atom": 1, "magnetic_order": "none"}, "notes_on_the_results": {"notes": ["The optical frequencies at Γ are without the shift of the longitudinal modes, which takes none above the highest.", "The zone's boundary is listed only where a wave doubles the cell. The softest mode there has 43% of its kinetic energy on Te, 31% on Co and 26% on O, and moves the atoms mostly perpendicular to c. Te moves furthest."]}, "run_times": {"this_property": ["r²SCAN+U single point (18 atoms, 128 k-points): 26 s on 4 vCPUs (Intel Xeon).", "r²SCAN+U single point, 41 runs: from 7 s (18 atoms, 128 k-points) to 56 s (36 atoms, 64 k-points) on 16 vCPUs, summing to 19 min.", "r²SCAN+U DFPT permittivity and Born charges with their ground state (18 atoms, 100 k-points, further k-points of its own for the field's response): 45 s on 16 vCPUs (Intel Xeon).", "phonopy, phonon spectrum and thermal properties from given force constants (18 atoms): 5 s on 4 vCPUs (Intel Xeon).", "phonopy, phonon density of states from given force constants (18 atoms): 2 s on 4 vCPUs (Intel Xeon).", "phonopy, phonon dispersion from given force constants (18 atoms): 1 s on 4 vCPUs (Intel Xeon).", "Together these used 5.2 vCPU-hours."]}}